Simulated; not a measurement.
{"formula": "IrZn2", "space_group": "Pnma", "property": "Mössbauer parameters", "of": {"nucleus": "193Ir"}, "method": {"name": "r²SCAN", "program": "dft", "known_error": "These runs use's own PAW data, which differ from the ground state's."}, "notes": ["Spin–orbit coupling is left out, which can move the gradients at and beside Ir. In our tests it moved some heavy elements' by next to nothing, and Bi's in Bi₂Se₃ by over half.", "Where the asymmetry is near 1, the signs and Vzz's axis say little."], "caution": "The crystal's structure or ground state is in some doubt; see the notes after the results.", "structure": {"cell": {"a": 5.151, "b": 4, "c": 7.955}, "sites": [["Ir", "4c", 0.1409, 0.25, 0.1205], ["Zn", "4c", 0.1404, 0.25, 0.7826], ["Zn", "4c", 0.1419, 0.25, 0.4486]], "relaxed_in": "r²SCAN", "starting_structure": "a calculated one from the Alexandria database"}, "values": {"sites": {"Ir": {"isomer_shift_mm_per_s": -1.07, "quadrupole_splitting_mm_per_s": -0.99, "Vzz_1e21_V_per_m2": -5.75, "asymmetry": 0.86, "Vzz_axis": "towards a neighbouring Zn"}}}, "ground_state": {"method": "r²SCAN", "program": "dft", "energy_above_hull_meV_per_atom": 36, "magnetic_order": "none"}, "notes_on_the_results": {"notes": ["The parameters are for atoms at rest. Velocities are for the γ ray of 73 keV. The splitting has the sign of eQVzz, for the ground level's tabulated quadrupole moment Q of +751 mb (Stone, IAEA, INDC(NDS)-0833, 2021).", "By Löwdin's projections in the DFT code, Ir's d orbitals hold 8.60 electrons, and dxy + dx²−y² − (dxz + dyz)/2 − dz² is 0.00, with z along the axis of Vzz. These counts move charge from anions to cations, so they compare only between sites with like neighbours, and to about 0.03 electron. A positive imbalance makes Vzz more positive, but uneven p orbitals, which aren't counted, often outweigh it.", "The isomer shift is against Ir metal, from the density at the nucleus by a straight line that is fitted to the measured shifts of 7 sites. So few sites make the known error itself unsure, and five of them are complex ions, which we calculated in salts of our own choice.", "The remaining notes are on the crystal's structure and ground state.", "Another structure of this formula, one from OQMD in space group Cmcm, lies 30 meV per atom below the crystal."]}, "run_times": {"this_property": ["r²SCAN single point with electric field gradients (12 atoms, 1,188 k-points): 1.7 min on 4 vCPUs (Intel Xeon).", "r²SCAN single point with electric field gradients on a coarser k-mesh as a check (12 atoms, 504 k-points): 41 s on 4 vCPUs (Intel Xeon).", "r²SCAN single point (12 atoms, 504 k-points): 49 s on 4 vCPUs (Intel Xeon).", "Together these used 13 vCPU-minutes."]}}